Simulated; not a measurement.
{"formula": "FeP2O7", "space_group": "C2/m", "property": "relaxed structure and formation energy", "method": {"name": "r²SCAN+U (U = 2.5 eV on Fe)", "program": "dft", "known_error": "On oxides and halides with a U in our tests, it missed measured formation enthalpies by 0.03 eV per atom and volumes by 1% on average. Its competing phases and elements may have used any of our builds. Put on one zero, their energies agreed within 0.13 meV per atom in nine of ten, but about one magnetic run in fifty ended in another state."}, "notes": ["A learned potential took the relaxation's first steps, and DFT finished it. No distortion of lower symmetry was looked for, except any that an order of spins or orbitals brings, so the crystal may be unstable against one.", "The hull is built from a list of measured and predicted phases of these elements, in the same method. Most of those were relaxed by a learned potential and then loosely by DFT, which in a few left the potential's cell as it was.", "The energies of the metals with a U, and of O₂, F₂ and Cl₂, each have a shift that is fitted to measured formation enthalpies.", "A label such as P1 counts that element's sites, in the structure's order.", "The formation energy is relative to Fe's fitted energy, black P (measured enthalpies usually start from red P or else from white P, which lies higher) and O₂'s fitted energy.", "Its gap is called direct or indirect in the zone of the magnetic cell, which is twice as large as the crystal's primitive cell and folds its bands.", "In our tests on oxides, the gap in r²SCAN with a U missed measured ones by 0.5 eV on average, and was about as often too wide as too narrow.", "r²SCAN+U can choose the wrong magnetic order, or give one to a crystal that really has none."], "structure": {"cell": {"a": 10.01, "b": 8.325, "c": 6.932, "beta": 119.51}, "sites": [["Fe", "4g", 0, 0.195, 0], ["P", "4i", 0.1838, 0, 0.4497], ["P", "4i", 0.2639, 0, 0.9267], ["O", "4i", 0.1397, 0, 0.9964], ["O", "4i", 0.1625, 0, 0.6613], ["O", "4i", 0.3575, 0, 0.5247], ["O", "8j", 0.1146, 0.1547, 0.3267], ["O", "8j", 0.1415, 0.3492, 0.0011]], "relaxed_in": "r²SCAN+U (U = 2.5 eV on Fe)", "before_relaxation": {"source": "a calculated one from the Alexandria database", "space_group": "C2/m", "cell": {"a": 10.087, "b": 8.418, "c": 6.986, "beta": 118.34}, "sites": [["Fe", "4g", 0, 0.1946, 0], ["P", "4i", 0.186, 0, 0.4457], ["P", "4i", 0.2635, 0, 0.9214], ["O", "4i", 0.139, 0, 0.9924], ["O", "4i", 0.166, 0, 0.6599], ["O", "4i", 0.3531, 0, 0.504], ["O", "8j", 0.1103, 0.1535, 0.3253], ["O", "8j", 0.1431, 0.3495, 0.0069]]}}, "values": {"formation_energy_eV_per_atom": -2.029, "energy_above_hull_meV_per_atom": 127, "band_gap_eV": 0.72, "gap_is_direct": false, "least_direct_gap_eV": 0.75, "density_g_per_cm3": 3.04, "volume_Å3_per_atom": 12.57, "magnetic_order": "antiferromagnetic", "kind_of_order_is_decided_in_this_method": true, "net_moment_μB_per_formula_unit": 0.0, "dimensions_of_bonding": 3, "is_polar": false, "nearest_neighbours_Å": {"P–O": 1.5, "Fe–O": 1.91}, "neighbours": {"Fe": "6 O (2 at 1.91, 2 at 2.00 and 2 at 2.15 Å) [FeO₆ octahedron, uneven bonds, angles 82 to 97°]", "P1 and P2": "4 O at 1.50 to 1.60 Å", "O1": "1 P at 1.54 Å and 2 Fe at 2.15 Å", "O2": "2 P at 1.58 and 1.60 Å (140° apart)", "O3": "1 P at 1.55 Å", "O4 and O5": "1 P at 1.50 to 1.51 Å and 1 Fe at 1.91 to 2.00 Å (P–O–Fe 129 to 155°)"}, "shortest_distances_of_other_pairs_Å": {"Fe–Fe": 3.25}, "lowest_mixture_of_other_formulas": [{"formula": "Fe4(P2O7)3", "space_group": "P2_1/c", "share_of_atoms": 0.517, "formation_energy_eV_per_atom": -2.243, "structure_is_from": "the Materials Project"}, {"formula": "FeP3O9", "space_group": "Cc", "share_of_atoms": 0.433, "formation_energy_eV_per_atom": -2.302, "structure_is_from": "the Materials Project"}, {"formula": "O2", "share_of_atoms": 0.05}], "energy_above_that_mixture_meV_per_atom": 127}, "notes_on_the_results": {"notes": ["Through its 6 O, Fe shares an edge with 1 Fe, and corners with 6 P. Through its 4 O, P1 shares corners with 2 Fe and 1 P (P–O–P 140°). Through its 4 O, P2 shares corners with 4 Fe and 1 P (P–O–P 140°).", "Another structure of this formula, one from the Materials Project in space group P2_1/c, lies 30 meV per atom below the crystal. That structure has a formation energy of −2.059 eV per atom and 13.4 Å³ per atom, and is listed with 40 atoms in its primitive cell. On its own mesh of k-points, that structure's gap is 0.2 eV in r²SCAN+U (a full calculation may find another magnetic order, and a gap that differs by about 1 eV).", "Occupations of the d shells' natural orbitals, out of 1 for each spin, with U = 2.5 eV on Fe: Fe, majority 1.00, 0.99 × 4 and minority 0.20 × 2, 0.11, 0.10, 0.09."]}, "run_times": {"relaxation_and_ground_state": ["The learned potential PET-OMat, first guess at the structure, which DFT may not use (20 atoms): 10 s on 4 vCPUs (Intel Xeon).", "r²SCAN+U single point, 4 runs (20 atoms): from 10 s (80 k-points, light settings) to 20 s (36 k-points, spin-polarised) on 4 vCPUs (Intel Xeon), summing to 68 s.", "r²SCAN+U single point, 18 runs (spin-polarised): from 8 s (20 atoms, 80 k-points, light settings) to 45 s (40 atoms, 48 k-points, light settings) on 16 vCPUs, summing to 4.6 min.", "r²SCAN+U search for the lowest filling of the orbitals (20 atoms, 12 k-points, spin-polarised, light settings): 26 s on 4 vCPUs (AMD EPYC).", "r²SCAN+U relaxation, 7 runs: from 10 s (20 atoms, 175 k-points, 2 steps) to 45 s (40 atoms, 72 k-points, spin-polarised, 9 steps) on 16 vCPUs (AMD EPYC), summing to 3.2 min.", "r²SCAN+U single point with band energies, 3 runs (40 atoms, 72 k-points, spin-polarised): from 34 s (bands at 24 k-points) to 52 s (bands at 105 k-points) on 16 vCPUs (AMD EPYC), summing to 2.1 min.", "Together these used 2.8 vCPU-hours."]}}